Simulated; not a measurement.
{"formula": "BaMg4Ge3", "space_group": "P4/mmm", "property": "phonon-limited electrical resistivity", "method": {"name": "An attempt at harmonic phonons and their coupling to the electrons by linear response in r²SCAN, without spin–orbit coupling, and then at the Boltzmann equation, whose result our own script scales to the converged plasma energy", "program": "dft"}, "notes": ["The DFT code relaxed the crystal again in r²SCAN, where its volume is the same. Linear response gave its harmonic phonons and their coupling to the electrons, on a mesh that stands for a supercell 13 Å wide. The electrons' smearing of 0.4 eV, with which the phonons were calculated, can hide a weak charge-density wave. For the sums over the Fermi surface, the phonons and their coupling were interpolated onto a much denser mesh."], "caution": "Some of these results are doubtful; see the notes after them.", "structure": {"cell": {"a": 4.63, "c": 8.735}, "sites": [["Ba", "1a", 0, 0, 0], ["Mg", "4i", 0, 0.5, 0.3192], ["Ge", "1b", 0, 0, 0.5], ["Ge", "2h", 0.5, 0.5, 0.1482]], "relaxed_in": "r²SCAN", "starting_structure": "a measured one from the Crystallography Open Database"}, "values": {"resistivity_300K_microohm_cm": null}, "ground_state": {"method": "r²SCAN", "program": "dft", "energy_above_hull_meV_per_atom": 0, "magnetic_order": "none"}, "notes_on_the_results": {"notes": ["No value is given. It is a semimetal or a poor metal, with a plasma energy of 1.0 eV in r²SCAN, whose few carriers depend too much on the functional and the mesh.", "The run's numbers follow all the same. They may be far off.", "By the Boltzmann equation, phonons give a perfect crystal 93.0 μΩ cm at 300 K, as the inverse of its mean conductivity. It is 92.1 in the plane of a and b, and 94.8 along c.", "Carriers, in r²SCAN: a plasma energy of 1.04 eV, 0.08 states per eV per atom at the Fermi level, and a root mean square speed of 0.34 × 10⁶ m/s. The plasma energy is a root mean square over directions. It is 1.05 in the plane of a and b, and 1.01 along c.", "Scattering: λ = 0.10, and λ_tr = 0.10 with each collision counted by how much it turns the current. Half of λ_tr comes from phonons under 14.9 meV. The lifetime, by Drude's formula, is 48.9 fs.", "In μΩ cm, the resistivity is 1207 λ_tr over the square of the plasma energy in eV, times 0.95 for how fully 300 K excites the phonons, and times 0.87 for the rest: the current favours the states that scatter least, and the bands change within kT of the Fermi level. With only the temperature and the phonons' excitation changed, as in Ziman's formula, it rises by 0.365% per K at 300 K, and falls to 15 μΩ cm at 77 K, where that formula errs high. Half of the resistivity at 77 K comes from phonons under 12.3 meV.", "The mean free path, weighted by the current, is 27.0 nm. A square wire 8 nm wide along a, the best of three directions at right angles, would have 248 μΩ cm, if its walls scatter every electron diffusely. Wires in other directions may differ: in our two tests on cubic metals, they gave up to 7% more in NiAl, and about twice as much in ReO₃.", "By Drude's formula, the resistivity is scaled from the plasma energy on the Fermi surface's mesh to the converged one. The mean free path isn't scaled, and its change with the mesh isn't given. With an eighth of the points on the mesh for the Fermi surface, the resistivity comes out 9% higher, and changes by up to 14% along single directions, and the wire's differs by 5%. The density of states on the mesh for the Fermi surface is 11% below the converged one, so λ is probably about as much too low. The figure that is given for the states at the Fermi level is the converged one, and not the mesh's. The phonons' own mesh wasn't refined. At q = (0, 0, 0.5), q = (0.5, 0, 0.5) and q = (0.5, 0.5, 0.5) in the reciprocal axes of the cell that is given, where a distortion would double the primitive cell, the phonons are merely interpolated, so an instability there could be missed."], "on_the_method": {"known_error": "In our tests it gave 0.35 to 1.6 times the measured resistivities of 37 compounds, and typically 0.85 times. Those runs had passed the checks that this one failed."}}, "run_times": {"this_property": ["r²SCAN single point, 2 runs (8 atoms): 10 s (75 k-points) and 12 s (486 k-points) on 4 vCPUs (AMD EPYC).", "r²SCAN relaxation (8 atoms, 192 k-points, 2 steps): 13 s on 4 vCPUs (AMD EPYC).", "r²SCAN DFPT electron–phonon coupling with its ground state, Boltzmann resistivity and Eliashberg equations (8 atoms, 216 k-points, 8-point q-mesh, 4,096-point fine k- and q-mesh): 21 min on 60 vCPUs (Intel Xeon).", "Together these used 21 vCPU-hours."]}}